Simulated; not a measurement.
{"formula": "Cu2MnCr3O8", "space_group": "R-3m", "property": "magnetic ground state among collinear orders", "method": {"name": "r²SCAN+U (U = 3 eV on Cu, 1.7 eV on Mn and 1 eV on Cr)", "program": "dft", "known_error": "On oxides and halides with a U in our tests, it told rightly whether a magnet has a net moment or is an antiferromagnet in 158 of 184, missed measured ordered moments by 0.3 μB on average, and gave an order to 10 of 11 that really have none. Its competing phases and elements may have used any of our builds. Put on one zero, their energies agreed within 0.13 meV per atom in nine of ten, but about one magnetic run in fifty ended in another state."}, "notes": ["The moments are spins alone, and a site's is that within a sphere whose radius is about 0.4 of its atom's shortest bond.", "A label such as O1 counts that element's sites, in the structure's order.", "The polarisation is averaged over about 0.1 eV."], "caution": "Some of these results are doubtful; see the notes after them.", "values": {"magnetic_order": "ferrimagnetic", "kind_of_order_is_decided_in_this_method": true, "net_moment_μB_per_formula_unit": 11.0, "magnetisation_T": 0.89, "site_moments_μB": {"Cu": -0.35, "Mn": 2.85, "Cr": 2.42, "O1": -0.07, "O2": -0.03}, "spin_polarisation_at_fermi_level_percent": 100, "whole_band_gap_of_the_insulating_spin_eV": 2.56, "list_of_orders": [{"order": "the ground state's order (spins opposed in none of the Cr–Mn pairs at 2.92 Å and all of the Cr–Cu pairs at 3.41 Å)", "energy_meV_per_magnetic_atom": -48}, {"order": "spins opposed in 1/3 of the Cr–Mn pairs at 2.92 Å and 2/3 of the Cr–Cu pairs at 3.41 Å", "energy_meV_per_magnetic_atom": -36}, {"order": "Cr opposed to Cu and Mn (spins opposed in all of the Cr–Mn pairs at 2.92 Å and all of the Cr–Cu pairs at 3.41 Å)", "energy_meV_per_magnetic_atom": -28}, {"order": "parallel spins", "energy_meV_per_magnetic_atom": 0}, {"order": "Cu and Cr opposed to Mn (spins opposed in all of the Cr–Mn pairs at 2.92 Å and none of the Cr–Cu pairs at 3.41 Å)", "energy_meV_per_magnetic_atom": 3.4}]}, "structure": {"cell": {"a": 5.937, "c": 14.183}, "sites": [["Cu", "6c", 0, 0, 0.3738], ["Mn", "3a", 0, 0, 0], ["Cr", "9d", 0.5, 0, 0.5], ["O", "6c", 0, 0, 0.2365], ["O", "18h", 0.146, 0.854, 0.0852]], "relaxed_in": "r²SCAN+U (U = 3 eV on Cu, 1.7 eV on Mn and 1 eV on Cr)", "starting_structure": "a guess, made by putting other elements into another crystal's structure, and relaxing or resizing it with learned potentials"}, "ground_state": {"method": "r²SCAN+U", "program": "dft", "energy_above_hull_meV_per_atom": 9}, "notes_on_the_results": {"notes": ["By their coarse meshes of k-points, the list's energies can be several meV off.", "Spins are parallel out to 2.97 Å, and opposed in all of the Cr–Cu pairs at 3.40 Å and in all at 3.47 Å.", "This is the lowest state found from 16 collinear starts. The list's distances and energies, per Cu or Mn or Cr atom, are from rougher runs with fewer k-points, on the structure relaxed from parallel spins. With the two compared states relaxed and with the full k-points, this state lies 50 meV per Cu or Mn or Cr atom below parallel spins. The list leaves out further states, from −27 up.", "The Cu ions lie on a symmetry axis and, by a rough count from the net moment, may have their d level partly filled, and no run started from a Jahn–Teller distortion that alternates from ion to ion. So r²SCAN+U could have missed a gap that needs such a distortion, or an order of the orbitals or charges.", "The electrons with a U may settle in several states, and this is the lowest that a search found in this cell.", "The ground state's Fermi level lies about 0.3 eV below a gap of about 0.4 eV, with 1 hole between them for every 14 atoms. It is a half-metal, with its gap in the minority spin.", "The crystal comes out as a metal with its U, which suits insulators: a U favours moments, and an order of charges or orbitals that would open a gap can be missed."]}}